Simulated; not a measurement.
{"formula": "Ca2FePt4Ge3", "space_group": "P-4m2", "property": "plasma frequency and Fermi velocity", "method": {"name": "r²SCAN", "program": "The DFT code and BoltzTraP2 26.3.1", "known_error": "In our tests on 28 metals, its plasma frequencies missed the measured ones by 13% in the median and were mostly too high, most of all in the magnets Fe and FeSn, at 1.7 and 2.6 times the measured."}, "notes": ["BoltzTraP2 interpolated the bands from 276 irreducible k-points. The sums over the Fermi surface are at 300 K, without spin–orbit coupling. The plasma frequency is Drude's, unscreened. All electrons are taken to have one mean free path λ, which isn't calculated. Correlations that make electrons heavier are left out.", "These are the figures of the magnetic order that is given, and can change much with that order.", "The remaining notes are on the crystal's structure and ground state.", "r²SCAN puts the magnetic metals Cr, Fe and Co too low in energy beside many of their compounds, so one that has been made can seem unstable, most of all where that element is among its competing phases.", "r²SCAN can give a metal moments that are too large, or that the real one lacks, and can choose the wrong order."], "caution": "The crystal's structure or ground state is in some doubt; see the notes after the results.", "values": {"plasma_frequency_eV": 3.5, "rms_fermi_velocity_1e5_m_per_s": 3.84, "resistivity_times_mean_free_path_1e-16_ohm_m2": 18.1, "lowest_plasma_frequency_eV": 2.63, "highest_plasma_frequency_eV": 3.86, "resistivity_times_mean_free_path_along_best_axis_1e-16_ohm_m2": 14.5, "resistivity_times_mean_free_path_along_worst_axis_1e-16_ohm_m2": 35.2, "spin_polarisation_of_current_percent": 46}, "structure": {"cell": {"a": 4.181, "c": 10.501}, "sites": [["Ca", "2g", 0, 0.5, 0.2469], ["Fe", "1a", 0, 0, 0], ["Pt", "1c", 0.5, 0.5, 0.5], ["Pt", "1d", 0, 0, 0.5], ["Pt", "2g", 0, 0.5, 0.867], ["Ge", "1b", 0.5, 0.5, 0], ["Ge", "2g", 0, 0.5, 0.6368]], "relaxed_in": "r²SCAN", "starting_structure": "a calculated one from the Alexandria database"}, "ground_state": {"method": "r²SCAN", "program": "dft", "energy_above_hull_meV_per_atom": 32, "magnetic_order": "ferromagnetic", "kind_of_order_is_decided_in_this_method": false}, "notes_on_the_results": {"notes": ["The plasma frequency is 3.86 eV in the ab plane and 2.63 along c, with a root mean square of 3.50.", "The resistivity times λ is 14.5 × 10⁻¹⁶ Ω m² in the ab plane and 35.2 along c, with a harmonic mean of 18.1.", "The mean plasma frequency is 2.99 eV for the majority spin and 1.82 eV for the minority spin, which add in squares. In these sums the two spins have 0.28 and 0.31 states per eV and atom, with root-mean-square velocities of 4.77 and 2.75 × 10⁵ m/s. With one relaxation time, the current's spin polarisation is 46%, in favour of the majority spin.", "The remaining notes are on the crystal's structure and ground state.", "The magnetic order is undecided, since the lowest states are too close to rank with confidence."]}, "run_times": {"this_property": ["r²SCAN single point with band energies, 5 runs (10 atoms, 576 k-points, spin-polarised): from 25 s (bands at 50 k-points) to 62 s (bands at 320 k-points) on 16 vCPUs (AMD EPYC), summing to 3.7 min.", "BoltzTraP2, band interpolation and Boltzmann transport, 3 runs (10 atoms, 15 bands): from 9 s (50 irreducible k-points) to 10 s (276 irreducible k-points) on 4 vCPUs (AMD EPYC), summing to 28 s.", "Together these used 61 vCPU-minutes."]}}